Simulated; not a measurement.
{"formula": "Pd4As", "space_group": "P-42_1c", "property": "optical response and colour of a metal", "method": {"name": "r²SCAN", "program": "dft", "known_error": "In our tests on 21 metals, its reflectance near 633 nm missed the measured one by 4 percentage points in the median, but by 19 to 28 in copper, TiN and AuAl₂, and in an earlier test by 38 in VN."}, "notes": ["The spectrum is that of independent particles, without local fields or spin–orbit coupling. The free electrons' damping isn't calculated, but taken as 0.1 eV. The transitions between bands are smeared by 0.1 eV, and their lifetimes, which would smooth peaks and dips, are left out.", "A reflectance is a flat surface's at normal incidence, and the colour is that of its mirror reflection in daylight. They and ε are means over polarisations. The film is free-standing and has that mean ε, and the sunlight is AM1.5G. The sphere is far smaller than the wavelength, and a value for a range is a mean over photon energy.", "The lowest plasmon is taken as the first energy at which ε₁ rises through zero with an ε₂ under 2, or under 5 if that zero is sharp."], "caution": "The crystal's structure or ground state is in some doubt; see the notes after the results.", "values": {"unscreened_plasma_energy_of_free_electrons_eV": 3.36, "least_unscreened_plasma_energy_over_polarisations_eV": 2.33, "polarisation_of_plasmon_and_onset": "across c", "lowest_plasmon_eV": null, "interband_onset_eV": null, "reflectance_percent": {"450 nm": 49, "550 nm": 57, "633 nm": 60, "650 nm": 61}, "permittivity_at_633_nm": {"ε1": -6.4, "ε2": 18}, "interband_ε2": {"0.5 eV": 101, "0.75 eV": 51, "1 eV": 41, "1.25 eV": 35, "1.5 eV": 30, "2 eV": 18, "3 eV": 10, "5 eV": 6.9}, "plasmonic_quality_−ε1/ε2_at_633_nm": 0.35, "colour_CIELAB": {"L*": 80, "a*": -1, "b*": 8, "C*": 8}, "sunlight_absorbed_by_an_opaque_piece_percent": 39, "daylight_through_a_10_nm_film_percent": 27, "width_of_hyperbolic_range_eV": 0.0, "absorption_of_a_small_sphere_in_water_um2_per_um3": {"400 to 700 nm": 20, "700 to 1350 nm": 4.5}, "mean_interband_ε2_from_800_to_2500_nm": 47}, "structure": {"cell": {"a": 5.209, "c": 5.706}, "sites": [["Pd", "8e", 0.1245, 0.2668, 0.3458], ["As", "2a", 0, 0, 0]], "relaxed_in": "r²SCAN", "starting_structure": "a calculated one from the Alexandria database"}, "ground_state": {"method": "r²SCAN", "program": "dft", "energy_above_hull_meV_per_atom": 11, "magnetic_order": "none"}, "notes_on_the_results": {"notes": ["The free electrons' plasma energy is 3.36 eV (3.8 across c and 2.3 along c). The plasmon is given for light polarised across c, where the crystal conducts best. That polarisation's ε₁ first rises through zero at 4.28 eV, but with an ε₂ of 7.5 that is too damped to count as a plasmon. That polarisation has no plasmon up to 24 eV.", "For light polarised across c, the ε₂ of the transitions between bands is already over 1 at 0.3 eV, the lowest energy that is looked at, so no onset is given.", "The absorption of a small sphere of it in water has no strong, clear peak between 0.5 and 5 eV, but rises to 59 μm² per μm³ by 5 eV. The sphere's plasmon needs ε₁ near −3.5 and a small ε₂.", "From 0.3 eV, the lowest energy that is looked at, to 1.48 eV, ε₁ is negative for one polarisation and positive for another, and that is the widest of several such stretches. But to count as hyperbolic it has to be larger in size than ε₂ in both, and no such range is 0.05 eV wide. Within that stretch it comes nearest at 0.52 eV, where ε is −36 + 119i across c and 25 + 83i along c.", "The remaining notes are on the crystal's structure and ground state.", "Learned potentials relaxed some other structures of this formula and put them higher, and DFT didn't calculate them, so one may still be lower."]}, "run_times": {"this_property": ["r²SCAN single point with independent-particle optics (10 atoms, 360 k-points, 180-point k-mesh for the optics, 176 bands, k·p interpolation between the k-points): 1.7 min on 4 vCPUs (AMD EPYC)."]}}